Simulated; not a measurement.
{"step": "CH2CHNH2* → CHCHNH2* + H*", "face": "Ni₂Al₃(10-11)", "about": "Part of a network of reactions for the thermal atomic layer deposition of Ni2Al3 on itself. The slab was cut from the crystal at rev-vdW-DF2's lattice (a = 4.023, c = 4.895 Å), and is 8.5 Å thick, with its lowest 56% of atoms held and Al outermost. In rev-vdW-DF2 it had the lowest surface energy of 27 endings of 9 low-index faces that aren't polar, each in its smallest cell, at chemical potentials midway between those of the film's equilibria with its two neighbouring solids. In rev-vdW-DF2's tests of this slab with Cl, CO and an adatom, a finer k-mesh than the energies' moved an energy of adsorption by up to 0.01 eV (0.9%), a wider cell (where the site was the same) by 0.01 eV (0.9%), and more held layers by 0.04 eV (2.9%), where the percentages are of those energies' mean size.", "method": "Plane-wave PAW DFT in our DFT code. rev-vdW-DF2 made the structures and vibrations, from starts that learned potentials proposed, and r²SCAN+rVV10, optB88-vdW and RPBE are single points on those structures. optB88-vdW is close kin to rev-vdW-DF2, so their agreement shows little, and RPBE has no dispersion, so it binds large fragments too weakly. A star marks what is adsorbed. Each fragment is alone in its cell on a clean face, where a film that grows is crowded and rough. Energies are electronic, with no zero-point energy unless they say so. The slab is Al60Ni30, with its lowest 50 atoms held, in a cell of 1.21 nm² by 25 Å, with a dipole correction. Its k-mesh is 2×2 shifted for structures and 3×3 for energies, which are extrapolated from a Gaussian smearing of 0.2 eV. Each energy had a search for lower electronic states. rev-vdW-DF2's also tested for a magnet, and the other methods have spin only where it found one. Wavenumbers are with the slab held still, so by the reduced mass the stretch of a bond to one of its atoms is too low, by up to about half where that atom is much the lighter. Reactants and products are each at their lowest found, and apart, from runs that aren't among those timed here. Free molecules and solids were relaxed in rev-vdW-DF2 too, in cells and meshes of their own, and each method has one cutoff for them and the slab. Atoms count as bonded within 1.22 times the sum of their covalent radii plus 0.1 Å, and hollows of different stacking aren't told apart.", "search": "The learned potential PET-MAD began 18 scans and 40 guesses with the bonds half made, and refined the lowest, which it also tried at 24 other places. Another learned potential climbed from 32 copies of the lowest tops. DFT tried 3 of the lowest paths, and a lower one may exist. Moves between sites and conformers are taken to be faster than the step. One calculator jumped between all these structures, which is the likely cause of any warning on its trajectory's energy.", "known_errors": ["Against 15 barriers of small molecules on Ru, Rh, Ir and NiAl, derived from measurements (three are those of functionals that match molecular beams, one of them RPBE), the mean absolute error was 0.41 eV (46% of the mean size) in rev-vdW-DF2, 0.50 (55%) in r²SCAN+rVV10, 0.35 (39%) in optB88-vdW and 0.16 (18%) in RPBE. On average rev-vdW-DF2 put the 7 from the gas 0.56 eV (77%) too low, the 5 splittings on the surface 0.29 eV (31%) too low and the 3 recombinations 0.28 eV (22%) too high. In rev-vdW-DF2, 29 differences between them of over 0.2 eV (0.87 on average) were 58% off, and 86% had the right sign. So rev-vdW-DF2 missed our pass mark (0.2 eV and 25%, with differences under 50% off and 85% right in sign). RPBE met it. Trends between faces are barely tested. No measured case had a halogen, a precursor or a large ligand, or was on Mo or a silicide.", "A random 162 steps were searched again on PET-MAD alone, about three times as hard and from another seed. In rev-vdW-DF2 its top was over 0.1 eV lower (about 14% of a typical barrier) in 24, and that much higher in 11. Only 10 of the lower ones were converged saddles that lead to the products, and those were at most 0.5 eV lower.", "As a test of the program alone, VASP made r²SCAN+rVV10 single points on the same structures for 1099 steps of smaller fragments without spin. Its barriers differed from our DFT code's by a mean 0.004 eV (0.6% of their mean size), and by at most 0.03."], "outcome": "The top is a saddle that was converged on DFT's forces, with a negative curvature along its mode. DFT relaxations from its two sides gave the structures before and after it. Those could stop at 0.05 eV/Å, so either may be a shelf and no true minimum.", "top_above_the_reactants_eV": {"rev-vdW-DF2": 1.56, "r²SCAN+rVV10": 1.69, "optB88-vdW": 1.58, "RPBE": 1.53, "range": "0.16 eV, 10% of their mean size (0.13 eV without RPBE)"}, "top_above_the_free_molecule_eV": {"rev-vdW-DF2": -0.73, "r²SCAN+rVV10": -0.79, "optB88-vdW": -0.78, "RPBE": -0.01, "range": "0.78 eV, 135% of their mean size (0.06 eV without RPBE)", "signs": "too near zero to tell"}, "reaction_energy_eV": {"rev-vdW-DF2": 0.17, "r²SCAN+rVV10": 0.09, "optB88-vdW": 0.13, "RPBE": 0.31, "range": "0.22 eV, 126% of their mean size (0.08 eV without RPBE)", "signs": "agree"}, "rates": {"about": "By transition-state theory, at kT/h over the highest in free energy of the top and the two sides, with no tunnelling, diffusion or count of equivalent paths. Where two fragments meet, a constant is per site, and is to be multiplied by both coverages. The adsorbate's atoms vibrate harmonically on a rigid slab, with imaginary modes and those under 50 cm⁻¹ raised to that, which understates the entropy of what is loosely bound.", "°C": [200, 300, 400], "forward": {"rev-vdW-DF2_zero_point_change_to_the_top_eV": -0.18, "rev-vdW-DF2_prefactor_over_the_top_at_300_°C_per_s": "2.2e+13", "log10_rate_constant_per_s": {"rev-vdW-DF2": [-1.4, 1.2, 3.1], "r²SCAN+rVV10": [-2.9, 0.0, 2.1], "optB88-vdW": [-1.6, 1.1, 3.0], "RPBE": [-1.1, 1.5, 3.3], "range": [1.8, 1.5, 1.2], "range_without_RPBE": [1.5, 1.2, 1.0]}}, "backward": {"rev-vdW-DF2_zero_point_change_to_the_top_eV": -0.04, "rev-vdW-DF2_prefactor_over_the_top_at_300_°C_per_s": "3.3e+13", "log10_rate_constant_per_s": {"rev-vdW-DF2": [-0.9, 1.6, 3.4], "r²SCAN+rVV10": [-3.2, -0.2, 1.8], "optB88-vdW": [-1.5, 1.1, 3.0], "RPBE": [0.9, 3.1, 4.7], "range": [4.1, 3.3, 2.9], "range_without_RPBE": [2.3, 1.8, 1.6]}}, "from_the_gas": {"about": "Of an ideal gas that is trapped at every collision, and then either leaves or takes this step, on 15 sites a nm².", "collisions_per_site_and_s_at_10_Pa": [12000.0, 11000.0, 10000.0], "log10_chance_per_collision": {"rev-vdW-DF2": [0.0, 0.0, 0.0], "r²SCAN+rVV10": [0.0, 0.0, 0.0], "optB88-vdW": [0.0, 0.0, 0.0], "RPBE": [-3.8, -3.9, -4.0], "range": [3.8, 3.9, 4.0], "range_without_RPBE": [0.0, 0.0, 0.0]}}}, "in_rev-vdW-DF2": {"apart": {"CH2CHNH2*": "C to 1 Al (×2); N to 1 Al", "CHCHNH2*": "C to 2 Al; C to 1 Al; N to 1 Al", "H*": "H to 1 Al"}, "along_the_path": {"before": {"eV_against_the_top_on_the_structures_mesh": -0.45, "parting_C1–H3_Å": 1.1, "bonded": "C to 1 Al; N to 1 Al"}, "top": {"eV_against_the_top_on_the_structures_mesh": 0.0, "parting_C1–H3_Å": 1.39, "bonded": "C to 1 Al; H to 1 Al; N to 1 Al"}, "after": {"eV_against_the_top_on_the_structures_mesh": -0.86, "parting_C1–H3_Å": 2.95, "bonded": "C to 1 Al; H to 1 Al; N to 1 Al"}}, "at_the_top": {"bonds_to_the_slab_Å": {"C1–Al(s)": [2.04], "H3–Al(s)": [1.89], "N6–Al(s)": [2.06]}, "own_bonds_Å": {"C1–H2": 1.1, "C1–H3": 1.39, "C1–C4": 1.38, "C4–H5": 1.09, "C4–N6": 1.47, "N6–H7": 1.03, "N6–H8": 1.04}, "bader_charge_e": -1.19, "bader_charges_e": {"C1": -0.56, "H2": 0.02, "H3": -0.33, "C4": 0.17, "H5": 0.02, "N6": -1.22, "H7": 0.36, "H8": 0.35}, "work_function_eV": {"clean": 3.87, "with_it": 3.59}, "largest_move_of_a_slab_atom_Å": 0.37, "wavenumbers_cm-1": "781i 108 135 167 288 367 438 518 617 633 768 898 969 1054 1109 1156 1176 1291 1438 1555 2987 3048 3151 3328", "structure_Å": "C1 0.00 0.00 2.09; H2 0.85 0.33 2.70; H3 0.42 -1.28 1.77; C4 -1.20 0.10 2.78; H5 -1.28 0.30 3.85; N6 -2.45 -0.35 2.17; H7 -3.25 0.13 2.60; H8 -2.61 -1.36 2.37; Al(s) 0.13 0.53 0.13; Al(s) 0.73 -2.32 0.22; Al(s) -2.69 -0.36 0.12"}}, "notes": ["No barrier was sought between the gas and its adsorbed state."], "run_times": ["a search for a fragment's poses with the learned potential PET-MAD (98 atoms): 580 s on 16 vCPUs (AMD EPYC).", "a search for a step's saddles with the learned potential PET-MAD (98 atoms): 819 s on 16 vCPUs (AMD EPYC).", "rev-vdW-DF2 search for a saddle and its ends in our DFT code, with the learned potential PET-MAD choosing the steps (98 atoms): 712 s on 16 vCPUs (AMD EPYC).", "rev-vdW-DF2 relaxation of a slab in our DFT code (90 atoms): 31 s on 16 vCPUs (AMD EPYC).", "rev-vdW-DF2 single point on a slab in our DFT code, with a search for lower electronic states, 3 runs (90 to 98 atoms): 43 to 1,050 s each on 16 vCPUs (Intel Xeon).", "r²SCAN+rVV10 single point on a slab in our DFT code, with a search for lower electronic states, 2 runs (90 to 98 atoms): 135 to 159 s each on 16 vCPUs (AMD EPYC).", "optB88-vdW single point on a slab in our DFT code, with a search for lower electronic states, 2 runs (90 to 98 atoms): 32 to 48 s each on 16 vCPUs (AMD EPYC).", "RPBE single point on a slab in our DFT code, with a search for lower electronic states, 2 runs (90 to 98 atoms): 42 to 104 s each on 16 vCPUs (AMD EPYC, Intel Xeon).", "searches for saddles and their ends with a learned potential, and not DFT (98 atoms): 13 s on one shared H100.", "rev-vdW-DF2 force constants of an adsorbate by finite differences in our DFT code, 2 runs (98 atoms): 476 to 786 s each on 16 vCPUs (Intel Xeon)."]}